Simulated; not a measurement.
{"formula": "Ca2PI", "space_group": "R-3m", "property": "orbital make-up of the electronic states", "method": {"name": "r²SCAN+rVV10, with Löwdin's projections of the states", "program": "our DFT code", "known_error": "In our tests on 61 crystals, our DFT code and VASP agreed within 0.05 eV on a centre and 1 point on a share nine times in ten, but another choice of orbitals often changes a share by 10 to 60% of itself, and typically moves a centre by 0.1 eV, or by 0.3 for an early metal's d and 0.7 for a metal's p."}, "notes": ["Our DFT code projects the states on free atoms' orbitals, made orthogonal by Löwdin's method, and our own script averages over energy, so counts and shares are approximate.", "A shell's centre is the mean energy of the middle 80% of its filled states, over all its element's atoms, and its marks are the means around their 10% and 90% points. Its count includes its share of the bonds, so a formally empty shell has one too.", "Energies are from the valence-band top, and states are counted down to −17 eV. A shell may have gaps between its marks, so its centre is a mean and needn't be a level. Weight in a distant band can pull a mark far out, and the centre too.", "The shares of the highest filled and the lowest empty state are means over any states that are degenerate with them. Those within 0.3 eV can differ, since a flatter band nearby can outweigh that state.", "The rest of the states lies in shells that aren't named, such as most elements' outer s, or in no orbital, as between the atoms. Most metals' empty p shells aren't projected on, so their neighbours' counts and shares take in part of that weight.", "The empty d shell of Ca is projected on for the shares, and not for the counts.", "The d shell of Ca is wide enough to take in part of the neighbours' states, so its weight in the filled states can be too high.", "These states are calculated without spin–orbit coupling, which would split I 5p.", "The remaining notes are on the crystal's structure and ground state.", "The gap in r²SCAN+rVV10 is typically 20 to 30% too narrow, by our tests."], "caution": "The crystal's structure or ground state is in some doubt; see the notes after the results.", "structure": {"cell": {"a": 4.28, "c": 22.096}, "sites": [["Ca", "6c", 0, 0, 0.2697], ["P", "3a", 0, 0, 0], ["I", "3b", 0, 0, 0.5]], "relaxed_in": "r²SCAN+rVV10", "starting_structure": "a measured one from the Crystallography Open Database"}, "values": {"filled_shells": {"P 3p": {"electrons_per_atom": 5.0, "centre_eV": -0.74, "lower_mark_eV": -1.6, "upper_mark_eV": -0.2}, "I 5p": {"electrons_per_atom": 5.7, "centre_eV": -3.57, "lower_mark_eV": -4.4, "upper_mark_eV": -2.6}}, "shares_within_0.3_eV_of_the_valence_band_top_percent": {"P 3p": 72, "Ca 3d": 25, "I 5p": 1, "the rest": 2}, "shares_within_0.3_eV_of_the_conduction_band_bottom_percent": {"Ca 3d": 88, "P 3p": 1, "I 5p": 1, "the rest": 10}, "shares_of_the_highest_filled_state_percent": {"P 3p": 69, "Ca 3d": 25, "I 5p": 5, "the rest": 1}, "shares_of_the_lowest_empty_state_percent": {"Ca 3d": 89, "the rest": 11}}, "ground_state": {"method": "r²SCAN+rVV10", "program": "our DFT code", "energy_above_hull_meV_per_atom": 0, "magnetic_order": "none"}, "notes_on_the_results": {"notes": ["The remaining notes are on the crystal's structure and ground state.", "Learned potentials relaxed some other structures of this formula and put them higher, and DFT didn't calculate them, so one may still be lower."]}, "run_times": {"this_property": ["Our DFT code, r²SCAN+rVV10 single point with density of states, 2 runs (4 atoms, 7×7×7 k-mesh, 15×15×15 k-mesh for the density of states): 8 to 9 s each on 16 vCPUs (AMD EPYC).", "Of these, the runs added for the analysis of the shells (methods run: r²SCAN+rVV10) used 2.1 vCPU-minutes.", "Of these, the runs added for the analysis of the band edges (methods run: r²SCAN+rVV10) used 2.4 vCPU-minutes.", "A calculation may also rest on runs that weren't added for it."]}}